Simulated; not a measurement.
{"formula": "Ti3Rh2", "space_group": "P4/mmm", "property": "plasma frequency and Fermi velocity", "method": {"name": "r²SCAN", "program": "The DFT code and BoltzTraP2 26.3.1", "known_error": "In our tests on 28 metals, its plasma frequencies missed the measured ones by 13% in the median and were mostly too high, most of all in the magnets Fe and FeSn, at 1.7 and 2.6 times the measured."}, "notes": ["BoltzTraP2 interpolated the bands from 2189 irreducible k-points. The sums over the Fermi surface are at 300 K, without spin–orbit coupling. The plasma frequency is Drude's, unscreened. All electrons are taken to have one mean free path λ, which isn't calculated. Correlations that make electrons heavier are left out."], "structure": {"cell": {"a": 3.115, "c": 15.596}, "sites": [["Ti", "1a", 0, 0, 0], ["Ti", "1d", 0.5, 0.5, 0.5], ["Ti", "2g", 0, 0, 0.1946], ["Ti", "2g", 0, 0, 0.3901], ["Rh", "2h", 0.5, 0.5, 0.0968], ["Rh", "2h", 0.5, 0.5, 0.2888]], "relaxed_in": "r²SCAN", "starting_structure": "a calculated one from the Alexandria database"}, "values": {"plasma_frequency_eV": 4.07, "rms_fermi_velocity_1e5_m_per_s": 3.23, "resistivity_times_mean_free_path_1e-16_ohm_m2": 10.0, "lowest_plasma_frequency_eV": 2.41, "highest_plasma_frequency_eV": 4.69, "resistivity_times_mean_free_path_along_best_axis_1e-16_ohm_m2": 7.72, "resistivity_times_mean_free_path_along_worst_axis_1e-16_ohm_m2": 25.0}, "ground_state": {"method": "r²SCAN", "program": "dft", "energy_above_hull_meV_per_atom": 70, "magnetic_order": "none"}, "notes_on_the_results": {"notes": ["The plasma frequency is 4.69 eV in the ab plane and 2.41 along c, with a root mean square of 4.07. On their own k-mesh, these sums have 0.92 states per eV and atom at the Fermi level.", "The resistivity times λ is 7.72 × 10⁻¹⁶ Ω m² in the ab plane and 25.0 along c, with a harmonic mean of 10.0."]}, "run_times": {"this_property": ["r²SCAN single point with band energies (10 atoms, 324 k-points, bands at 63 k-points): 18 s on 4 vCPUs (AMD EPYC).", "r²SCAN single point with band energies, 9 runs (10 atoms, 324 k-points): from 10 s (bands at 144 k-points) to 30 s (bands at 891 k-points) on 16 vCPUs (AMD EPYC), summing to 2.5 min.", "BoltzTraP2, band interpolation and Boltzmann transport, 5 runs (10 atoms, 11 bands): from 5 s (63 irreducible k-points) to 34 s (2,189 irreducible k-points) on 4 vCPUs (AMD EPYC), summing to 60 s.", "Together these used 45 vCPU-minutes."]}}